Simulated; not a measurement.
{"formula": "NiRh14Ir", "space_group": "Amm2", "property": "Bader charges", "method": {"name": "r²SCAN, with Bader's analysis of the density", "program": "our DFT code", "known_error": "In our tests on over 100 crystals, our DFT code's and VASP's mean charges of an element differed by 0.01 e in the median, and by about 0.3 e at most, in perchlorates, where our DFT code's match a calculation with all the electrons."}, "notes": ["Sites are numbered by element in the order of the structure's list, and are given only where an element's atoms differ by 0.05 e or more.", "A Bader charge is not an oxidation state: in a salt it's usually smaller, and in an alloy it also counts how the atoms share the space.", "Our own script averages the atoms' charges, and gives any maximum of the density on a bond between two like atoms of a non-metal or metalloid to those atoms.", "Electrons between the atoms, as in an electride, count as an atom's unless the density has a maximum there.", "The values leave out spin–orbit coupling.", "The remaining notes are on the crystal's structure and ground state.", "r²SCAN can give a metal moments that are too large, or that the real one lacks, and can choose the wrong order."], "values": {"mean_charges_e": {"Ni": 0.31, "Rh": -0.01, "Ir": -0.22}, "charges_of_unlike_sites_e": {"Rh1": -0.04, "Rh2": 0.01, "Rh3": 0.01, "Rh4": -0.01, "Rh5": -0.02, "Rh6": -0.02, "Rh7": 0.0}, "mean_basin_volumes_Å3": {"Ni": 10.3, "Rh": 13.7, "Ir": 15.5}}, "structure": {"cell": {"a": 8.746, "b": 5.362, "c": 9.299}, "sites": [["Ni", "2a", 0, 0, 0], ["Rh", "2b", 0.5, 0, 0.1664], ["Rh", "2b", 0.5, 0, 0.6669], ["Rh", "4c", 0.2486, 0, 0.3336], ["Rh", "4c", 0.2489, 0, 0.8336], ["Rh", "4d", 0, 0.249, 0.2504], ["Rh", "4e", 0.5, 0.2497, 0.9167], ["Rh", "8f", 0.2469, 0.2496, 0.0825], ["Ir", "2a", 0, 0, 0.4987]], "relaxed_in": "r²SCAN", "starting_structure": "a calculated one from the Alexandria database"}, "ground_state": {"method": "r²SCAN", "program": "our DFT code", "energy_above_hull_meV_per_atom": 32, "magnetic_order": "antiferromagnetic"}, "run_times": {"this_property": ["Our DFT code, r²SCAN single point with Bader charges (32 atoms, 432 k-points, spin-polarised): 13 min on 16 vCPUs (Intel Xeon)."]}}